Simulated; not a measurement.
{"formula": "BaPt2Zn9", "space_group": "I4_1/amd", "property": "electric field gradients and quadrupole couplings", "method": {"name": "r²SCAN", "program": "dft", "known_error": "These runs use's own PAW data, which differ from the ground state's."}, "notes": ["The gradients are for atoms at rest. Vzz is the tensor's principal value of largest size. A coupling is the size of eQVzz/h, for the isotope's tabulated quadrupole moment Q (Stone, IAEA, INDC(NDS)-0833, 2021). A site's number counts its element's sites in the structure's order.", "Spin–orbit coupling is left out, which can move the gradients at and beside Pt. In our tests it moved some heavy elements' by next to nothing, and Bi's in Bi₂Se₃ by over half.", "We haven't compared a gradient at Pt with measurement, so the known error doesn't cover it."], "caution": "Some of these results are doubtful; see the notes after them.", "structure": {"origin_choice": 2, "cell": {"a": 10.725, "c": 6.998}, "sites": [["Ba", "4a", 0, 0.75, 0.125], ["Pt", "8d", 0, 0, 0.5], ["Zn", "4b", 0, 0.25, 0.375], ["Zn", "32i", 0.1248, 0.0408, 0.1884]], "relaxed_in": "r²SCAN", "starting_structure": "a calculated one from the Alexandria database"}, "values": {"sites": {"Ba": {"Vzz_1e21_V_per_m2": 0.96, "asymmetry": 0.0, "isotope": "137Ba", "quadrupole_coupling_size_MHz": 5.47, "highest_NQR_line_MHz": 2.73}, "Pt": {"Vzz_1e21_V_per_m2": 17.1, "asymmetry": 0.29, "Vzz_axis": "towards a neighbouring Zn"}, "Zn1": {"Vzz_1e21_V_per_m2": 4.87, "asymmetry": 0.0, "isotope": "67Zn", "quadrupole_coupling_size_MHz": 14.4, "highest_NQR_line_MHz": 4.31}, "Zn2": {"Vzz_1e21_V_per_m2": -5.08, "asymmetry": 0.87, "isotope": "67Zn", "quadrupole_coupling_size_MHz": 15.0, "highest_NQR_line_MHz": 4.05}}}, "ground_state": {"method": "r²SCAN", "program": "dft", "energy_above_hull_meV_per_atom": 0, "magnetic_order": "none"}, "notes_on_the_results": {"notes": ["By Löwdin's projections in the DFT code, Pt's d orbitals hold 9.36 electrons, and dxy + dx²−y² − (dxz + dyz)/2 − dz² is −0.02, with z along the axis of Vzz. These counts move charge from anions to cations, so they compare only between sites with like neighbours, and to about 0.03 electron. A positive imbalance makes Vzz more positive, but uneven p orbitals, which aren't counted, often outweigh it.", "The gradient at Pt is what is left of large parts that cancel.", "At Ba, Zn1 and Zn2, a coarser mesh of k-points may change the gradient by up to a quarter, or by 0.04 × 10²¹ V/m² where it is small.", "Where the asymmetry is near 1, Vzz's sign and axis say little."]}, "run_times": {"this_property": ["r²SCAN single point with electric field gradients (24 atoms, 500 k-points): 1.8 min on 4 vCPUs (Intel Xeon).", "r²SCAN single point with electric field gradients on a coarser k-mesh as a check (24 atoms, 256 k-points): 2.1 min on 4 vCPUs (Intel Xeon).", "r²SCAN single point (24 atoms, 256 k-points): 56 s on 16 vCPUs (Intel Xeon).", "Together these used 30 vCPU-minutes."]}}